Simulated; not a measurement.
{"formula": "RbBO2", "space_group": "R-3c", "property": "quasiparticle band gap", "method": {"name": "G₀W₀ from r²SCAN, without phonons or spin–orbit coupling, but for the values that name the coupling", "program": "dft", "known_error": "In our tests on 11 crystals to which it gave over 7 eV, G₀W₀ from r²SCAN missed the measured band gap by 0.45 eV on average and by up to 0.9, and was too wide in all five oxides and too narrow in three of four fluorides."}, "notes": ["For the gap with spin–orbit coupling, each band edge is moved as the coupling moves it in r²SCAN.", "Excitons absorb light below this gap: by some tens of meV in a covalent semiconductor, by up to several tenths of an eV in an oxide, and by 1 to 4 eV where molecular ions or separate groups, such as NO₂⁻ or VO₄³⁻, hold them.", "The DFT code gives the quasiparticle levels, and our own scripts extrapolate them in plane waves and k-points and interpolate them onto a denser mesh of k-points.", "Coordinates of k are in the reciprocal axes of the conventional cell."], "caution": "Some of these results are doubtful; see the notes after them.", "values": {"band_gap_eV": 7.31, "gap_type": "direct, or nearly so", "valence_top_at": "Γ", "conduction_bottom_at": "Γ", "least_direct_gap_eV": 7.31, "numerical_error_eV": 0.12, "quasiparticle_weight_at_valence_top": 0.8, "quasiparticle_weight_at_conduction_bottom": 0.88, "gap_between_the_same_states_in_r²SCAN_eV": 4.56, "gap_between_the_same_states_with_bare_exchange_eV": 13.8, "band_gap_with_spin_orbit_eV": 7.31, "least_direct_gap_with_spin_orbit_eV": 7.31}, "structure": {"cell": {"a": 13.178, "c": 7.719}, "sites": [["Rb", "18e", 0.4388, 0, 0.25], ["B", "18e", 0.1097, 0, 0.25], ["O", "18e", 0.2096, 0, 0.25], ["O", "18e", 0.8952, 0, 0.25]], "relaxed_in": "r²SCAN", "starting_structure": "a measured one from the Crystallography Open Database"}, "ground_state": {"method": "r²SCAN", "program": "dft", "energy_above_hull_meV_per_atom": 0, "band_gap_eV": 4.56, "magnetic_order": "none"}, "notes_on_the_results": {"notes": ["Other k-points, in another valley or along a flat band, lie so near an edge in energy that whether the gap is direct is too close to tell. Taken at face value, the valence band is 0.03 eV lower at a point near k = (0.1, 0, 0.36) than at Γ.", "On 16 k-points, with the screening and the empty bands cut off at 100 eV, G₀W₀'s gap is an unconverged 6.58 eV. Extrapolating the mesh, from 8 and 16 points, changes that by −0.01 eV. Extrapolating the basis, by runs with harder PAW files and cutoffs of up to 260 eV on a coarser mesh, and by a remainder that is fitted to higher cutoffs in small cells, changes it by +0.75 eV. The numerical error is about ±0.12 eV, mostly from the basis.", "Spin–orbit coupling changes r²SCAN's gap by under 0.02 eV."]}, "run_times": {"this_property": ["G₀W₀@r²SCAN quasiparticle energies with their ground state, 4 runs (24 atoms): from 11 s (1 k-point, 951 bands, 100 eV screening cutoff) to 56 s (2×2×2 k-mesh, 951 bands, 100 eV screening cutoff) on 4 vCPUs (Intel Xeon), summing to 2.4 min.", "G₀W₀@r²SCAN quasiparticle energies with their ground state, 2 runs (24 atoms): 15 s (16 k-points, 951 bands, 100 eV screening cutoff) and 83 s (1 k-point, 3,756 bands, 260 eV screening cutoff) on 16 vCPUs.", "r²SCAN single point with band energies (24 atoms, 3×3×3 k-mesh, bands at 2 k-points): 13 s on 4 vCPUs (Intel Xeon).", "r²SCAN+SOC single point with band energies (24 atoms, 3×3×3 k-mesh, with a search for the band edges over many further k-points): 15 s on 16 vCPUs (Intel Xeon).", "Together these used 41 vCPU-minutes."]}}